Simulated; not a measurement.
{"formula": "V2CrNiIr2Al2", "space_group": "P-4m2", "property": "electric field gradients and quadrupole couplings", "method": {"name": "r²SCAN", "program": "our DFT code", "known_error": "These runs use our DFT code's usual PAW data, as the ground state did."}, "notes": ["The gradients are for atoms at rest. Vzz is the tensor's principal value of largest size. A coupling is the size of eQVzz/h, for the isotope's tabulated quadrupole moment Q (Stone, IAEA, INDC(NDS)-0833, 2021). A site's number counts its element's sites in the structure's order.", "Spin–orbit coupling is left out, which can move the gradients at and beside Ir. In our tests it moved some heavy elements' by next to nothing, and Bi's in Bi₂Se₃ by over half.", "The gradients are those of the magnetic state, whose order, uneven filling of the orbitals or slight distortion can give a site a gradient or an asymmetry that the structure's symmetry forbids. Where it makes a site's atoms differ, the largest is given. An NQR line leaves out the hyperfine field of that order, which would split it.", "The remaining notes are on the crystal's structure and ground state.", "r²SCAN puts the magnetic metals Cr, Fe and Co too low in energy beside many of their compounds, so one that has been made can seem unstable, most of all where that element is among its competing phases.", "r²SCAN can give a metal moments that are too large, or that the real one lacks, and can choose the wrong order."], "caution": "Some of these results are doubtful; see the notes after them.", "values": {"sites": {"V": {"Vzz_1e21_V_per_m2": -1.54, "asymmetry": 0.77, "isotope": "51V", "quadrupole_coupling_size_MHz": 1.93, "highest_NQR_line_MHz": 0.388}, "Cr": {"Vzz_1e21_V_per_m2": -0.31, "asymmetry": 0.0, "isotope": "53Cr", "quadrupole_coupling_size_MHz": 1.13, "highest_NQR_line_MHz": 0.567}, "Ni": {"Vzz_1e21_V_per_m2": -3.96, "asymmetry": 0.0, "isotope": "61Ni", "quadrupole_coupling_size_MHz": 15.5, "highest_NQR_line_MHz": 7.77}, "Ir1": {"Vzz_1e21_V_per_m2": 9.58, "asymmetry": 0.0, "Vzz_axis": "along c", "isotope": "191Ir", "quadrupole_coupling_size_MHz": 189, "highest_NQR_line_MHz": 94.5}, "Ir2": {"Vzz_1e21_V_per_m2": -7.26, "asymmetry": 0.0, "Vzz_axis": "along c", "isotope": "191Ir", "quadrupole_coupling_size_MHz": 143, "highest_NQR_line_MHz": 71.6}, "Al": {"Vzz_1e21_V_per_m2": -0.79, "asymmetry": 0.57, "isotope": "27Al", "quadrupole_coupling_size_MHz": 2.81, "highest_NQR_line_MHz": 0.799}}}, "structure": {"cell": {"a": 4.167, "c": 6.041}, "sites": [["V", "2g", 0, 0.5, 0.2381], ["Cr", "1a", 0, 0, 0], ["Ni", "1c", 0.5, 0.5, 0.5], ["Ir", "1b", 0.5, 0.5, 0], ["Ir", "1d", 0, 0, 0.5], ["Al", "2g", 0, 0.5, 0.7391]], "relaxed_in": "r²SCAN", "starting_structure": "a calculated one from the Open Quantum Materials Database"}, "ground_state": {"method": "r²SCAN", "program": "our DFT code", "energy_above_hull_meV_per_atom": 54, "magnetic_order": "ferrimagnetic"}, "notes_on_the_results": {"notes": ["By Löwdin's projections in our DFT code, Ir1's d orbitals hold 7.99 electrons, and dxy + dx²−y² − (dxz + dyz)/2 − dz² is −0.08, with z along the axis of Vzz; Ir2's d orbitals hold 8.11 electrons, and dxy + dx²−y² − (dxz + dyz)/2 − dz² is +0.05, with z along the axis of Vzz. These counts move charge from anions to cations, so they compare only between sites with like neighbours, and to about 0.03 electron. A positive imbalance makes Vzz more positive, but uneven p orbitals, which aren't counted, often outweigh it.", "The gradient at Ir1 and Ir2 is less sure than the known error says.", "The gradient at Ni is less sure than the known error says. In our repeats of gradients over 0.3 × 10²¹ V/m² that passed our other checks, our DFT code's and VASP's sizes differed by over a quarter at 17 of 48 sites of Ni, against 4% of the sites of most other elements.", "At V, Cr, Ni and Al, a coarser mesh of k-points may change the gradient by up to a quarter, or by 0.04 × 10²¹ V/m² where it is small."]}, "run_times": {"this_property": ["Our DFT code, r²SCAN single point with electric field gradients (8 atoms, 3,600 k-points, spin-polarised): 4.2 min on 4 vCPUs (Intel Xeon).", "Our DFT code, r²SCAN single point with electric field gradients on a coarser k-mesh as a check (8 atoms, 1,694 k-points, spin-polarised): 76 s on 4 vCPUs (Intel Xeon).", "Our DFT code, r²SCAN single point (8 atoms, 810 k-points, spin-polarised): 1.8 min on 4 vCPUs (AMD EPYC).", "Together these used 29 vCPU-minutes."]}}